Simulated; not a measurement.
{"formula": "Ca2Rh3P3", "space_group": "Pmmn", "property": "relaxed structure and formation energy", "method": {"name": "r²SCAN", "program": "dft", "known_error": "On compounds other than oxides and halides in our tests, it missed measured formation enthalpies by 0.06 eV per atom and volumes by 1.6% on average. Its competing phases and elements may have used any of our builds. Put on one zero, their energies agreed within 0.13 meV per atom in nine of ten, but about one magnetic run in fifty ended in another state."}, "notes": ["A learned potential took the relaxation's first steps, and DFT finished it. No distortion of lower symmetry was looked for, except any that an order of spins or orbitals brings, so the crystal may be unstable against one.", "The hull is built from a list of measured and predicted phases of these elements, in the same method. Most of those were relaxed by a learned potential and then loosely by DFT, which in a few left the potential's cell as it was.", "In our tests the cohesive energies of 22 transition metals missed by 0.4 eV per atom on average, and a compound carries its elements' errors in proportion.", "The states at the Fermi level are averaged over about 0.1 eV.", "A label such as Ca1 counts that element's sites, in the structure's order.", "The formation energy is relative to fcc Ca, fcc Rh and black P (measured enthalpies usually start from red P or else from white P, which lies higher).", "Our list of phases has no other structure of this formula, so none was compared."], "values": {"formation_energy_eV_per_atom": -1.126, "energy_above_hull_meV_per_atom": 10, "cohesive_energy_eV_per_atom": 4.96, "band_gap_eV": 0.0, "states_at_fermi_level_per_eV_per_atom": 0.3, "unenhanced_sommerfeld_coefficient_mJ_per_K2_per_mol_of_atoms": 0.7, "density_g_per_cm3": 5.98, "volume_Å3_per_atom": 16.73, "magnetic_order": "none", "dimensions_of_bonding": 3, "is_polar": false, "nearest_neighbours_Å": {"P–P": 2.25, "Rh–P": 2.26, "Ca–P": 3.0, "Ca–Rh": 3.02}, "neighbours": {"Ca1": "6 P (2 at 3.00 and 4 at 3.09 Å) and 4 Rh at 3.02 Å [CaP₆ trigonal prism]", "Ca2": "6 Rh (2 at 3.02, 2 at 3.14 and 2 at 3.25 Å) and 8 P (4 at 3.03 and 4 at 3.07 Å)", "Rh1": "4 P (2 at 2.35 and 2 at 2.43 Å), 4 Rh at 2.84 Å and 4 Ca (2 at 3.14 and 2 at 3.25 Å) [RhP₄ tetrahedron, angles 107 to 117°]", "Rh2": "3 P (1 at 2.26 and 2 at 2.33 Å) and 6 Ca at 3.02 Å [RhP₃ trigonal plane]", "Rh3": "4 P (2 at 2.36 and 2 at 2.44 Å) and 4 Rh at 2.84 Å [RhP₄ tetrahedron, angles 108 to 116°]", "P1": "5 Rh (1 at 2.26, 2 at 2.36 and 2 at 2.44 Å) and 4 Ca at 3.09 Å", "P2": "1 P at 2.25 Å, 4 Rh (2 at 2.35 and 2 at 2.43 Å) and 4 Ca at 3.07 Å", "P3": "1 P at 2.25 Å, 2 Rh at 2.33 Å and 6 Ca (2 at 3.00 and 4 at 3.03 Å)"}, "shortest_distances_of_other_pairs_Å": {"Ca–Ca": 3.86}, "lowest_mixture_of_other_formulas": [{"formula": "Ca4Rh8P7", "space_group": "P2_1/m", "share_of_atoms": 0.891, "formation_energy_eV_per_atom": -1.111, "structure_is_by_analogy": true}, {"formula": "Ca4P3", "space_group": "Pbam", "share_of_atoms": 0.109, "formation_energy_eV_per_atom": -1.341, "structure_is_by_analogy": true}], "energy_above_that_mixture_meV_per_atom": 10}, "structure": {"origin_choice": 2, "cell": {"a": 4.013, "b": 4.004, "c": 16.66}, "sites": [["Ca", "2a", 0.25, 0.25, 0.1525], ["Ca", "2b", 0.25, 0.75, 0.3507], ["Rh", "2a", 0.25, 0.25, 0.5042], ["Rh", "2a", 0.25, 0.25, 0.7849], ["Rh", "2b", 0.25, 0.75, 0.0044], ["P", "2a", 0.25, 0.25, 0.9207], ["P", "2b", 0.25, 0.75, 0.5783], ["P", "2b", 0.25, 0.75, 0.7135]], "relaxed_in": "r²SCAN", "before_relaxation": {"source": "a calculated one from the Open Quantum Materials Database", "space_group": "Pmmn", "origin_choice": 2, "cell": {"a": 4.031, "b": 4.033, "c": 16.77}, "sites": [["Ca", "2a", 0.25, 0.25, 0.1523], ["Ca", "2b", 0.25, 0.75, 0.3511], ["Rh", "2a", 0.25, 0.25, 0.5041], ["Rh", "2a", 0.25, 0.25, 0.7842], ["Rh", "2b", 0.25, 0.75, 0.0041], ["P", "2a", 0.25, 0.25, 0.9204], ["P", "2b", 0.25, 0.75, 0.5786], ["P", "2b", 0.25, 0.75, 0.7135]]}}, "notes_on_the_results": {"notes": ["Through its 6 P, Ca1 shares faces with 2 Ca, edges with 4 Ca and 8 Rh, and corners with 8 Ca (Ca–P–Ca 133 to 135°) and 8 Rh. Through its 8 P, Ca2 shares faces with 4 Ca, edges with 6 Ca and 6 Rh, and corners with 4 Ca and 12 Rh. Through its 4 P, Rh1 shares edges with 4 Ca and 4 Rh, and corners with 8 Ca and 4 Rh (Rh–P–Rh 111 to 117°). Through its 3 P, Rh2 shares edges with 6 Ca, and corners with 4 Ca and 6 Rh (Rh–P–Rh 119 to 125°). Through its 4 P, Rh3 shares edges with 4 Ca and 4 Rh, and corners with 8 Ca and 8 Rh (Rh–P–Rh 110 to 125°).", "The relaxed crystal is itself among the listed phases, one from OQMD.", "No lower state came from starting with parallel or opposed spins.", "Its electrons could fill whole bands, but these overlap the next by at least 1.27 eV."]}, "run_times": {"relaxation_and_ground_state": ["The learned potential PET-MAD, first guess at the structure, which DFT may not use (16 atoms): 17 s on 4 vCPUs (AMD EPYC).", "r²SCAN single point, 3 runs (16 atoms): from 16 s (144 k-points, light settings) to 21 s (140 k-points, light settings) on 4 vCPUs (AMD EPYC), summing to 58 s.", "r²SCAN single point, 10 runs: from 10 s (16 atoms, 140 k-points, spin-polarised, light settings) to 33 s (32 atoms, 72 k-points, spin-polarised, light settings) on 16 vCPUs (AMD EPYC), summing to 2.6 min.", "r²SCAN relaxation (16 atoms, 160 k-points, 7 steps): 21 s on 16 vCPUs (AMD EPYC).", "r²SCAN single point with band energies (16 atoms, 180 k-points, bands at 184 k-points): 17 s on 16 vCPUs (AMD EPYC).", "Together these used 57 vCPU-minutes."]}}